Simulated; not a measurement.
{"material": "amorphous SiO₂/largely crystalline HfO₂ with an oxide layer of 75% Sn and 25% Sr", "family": "dipole layers between amorphous silica and largely crystalline hafnia", "design": {"dopant": "Sr", "codopant": "Sn", "share": 75}, "added_cations_1e14_per_cm2": {"Sn": 5.44, "Sr": 1.81}, "method": "Learned potentials made this structure. NEP89 quenched the two films, and PET-MAD relaxed them, and then, with every mass set to 25 u, melted the middle of the stack at 5000 K, held it at 3200 K for 4.5 ps, cooled it to 1400 K in 9 ps and then to 100 K, and relaxed it. r²SCAN at 500 eV (PAW, Γ point, dipole correction) then relaxed it for up to 12 steps, towards 0.12 eV/Å. Atoms tagged 0 stayed where the potentials put them, and those tagged 2 moved as one body. The undoped stacks' and crystalline oxides' values were calculated beforehand in the DFT code, with the same PAW files. A threshold shift is the vacuum step of a blank, which is the same stack with a layer of HfO₂, less this stack's.", "check_against_measurements": "This method missed its check: for six elements, differences between mean shifts were 0.32 V off, where 0.25 was allowed and predicting no change gives 0.44. That supports a large change's direction, and not its size. The other quantities are unchecked. No measured shift was compared for Sn. Measured with Sr alone, in other stacks: the most negative of five caps of unknown dose (Kirsch et al., Applied Physics Letters, 2008), whose shifts were 0.25 to 0.6 V in size (Sivasubramani et al., VLSI Symposium 2007).", "limits": "There is no silicon channel, gate metal or fixed charge, and the layer was put at the interface by hand. The potentials have no explicit long-range electrostatics. PET-MAD's energies favour large dipoles more than r²SCAN's do, so it probably exaggerates differences between layers. The slab's free faces can set its gap. The melt's height is fixed by an assumed volume for each oxide, which the added thickness mostly repeats.", "note": "This is one small glass. Its step scatters from glass to glass by 0.6 to 1.2 V, depending on the layer, so only the mean of many is a prediction. A state's shares are as the DFT code divides it among the atoms, and another division would give other shares.", "zero_of_the_shifts": "The blank only adds HfO₂ to HfO₂, which should shift nothing, yet its vacuum step lies 0.26 ± 0.05 V from that of the stack with no layer, for an unknown cause. So the zero of these shifts is unsure by about that much, and those from the blank were mostly more negative than the measured ones.", "threshold_shift_of_all_cells_V": {"mean": -0.288, "standard_error": 0.073, "cells": 123, "mean_from_the_stack_with_no_layer": -0.022}, "r2SCAN": {"vacuum_step_hafnia_less_silica_eV": -0.786, "slab_gap_eV": 2.722, "highest_filled_state_shares": {"O": 0.95, "Si": 0.0, "Hf": 0.02, "Sn": 0.01, "Sr": 0.01}, "lowest_empty_state_shares": {"O": 0.58, "Si": 0.02, "Hf": 0.03, "Sn": 0.37, "Sr": 0.01}, "threshold_shift_V": -0.707, "largest_force_left_eV_per_angstrom": 0.072, "dopants": {"Sn": {"effective_coordination_number": 4.7, "oxygen_bond_angstrom": 2.016, "share_of_its_oxygens_on_Si": 0.27, "share_of_its_oxygens_on_Hf": 0.45}, "Sr": {"effective_coordination_number": 4.39, "oxygen_bond_angstrom": 2.486, "share_of_its_oxygens_on_Si": 0.5, "share_of_its_oxygens_on_Hf": 0.4}}, "Si_O_Si_bridges": 45, "oxygens_on_one_Si": 6, "O_O_bonds": 0}, "HSE06_on_that_structure": {"vacuum_step_hafnia_less_silica_eV": -0.848, "slab_gap_eV": 3.785}, "structure_from_the_learned_potentials": {"cell_angstrom": [10.5, 10.5, 29.0], "elements": "O Si Si O O Si Si O O Si O O Si O O O O O Si O O O O O O O O O Si O O Si O O O Si Si O O O Si O O O Si O O Si O O Si Si Si O Si O O O O Si O O Si Si Si O Si Si O O O O Hf Hf O Hf Hf O O O Hf Hf O O O O O O O O O O Hf O O O Hf Hf Hf O O O O O O Hf O Hf O O O O O O O O O Hf Hf Hf O O O Hf O O O Hf O O Hf Hf Hf O O Hf O O Hf O O Hf O Hf O Sn O O O O O O O O O O Sn Sn Sn O Sn O Sn O Sr Sr", "tags": "1000101111101001001100001010101011101111000010000101110001101010001001101211121122121222121222211212211122211212112222212111111212112122221111221111111111111111111111", "positions_angstrom": [[10.026, 10.422, 10.104], [2.773, 7.508, 6.126], [5.548, 6.995, 6.93], [3.584, 1.217, 7.871], [2.399, 1.268, 10.324], [3.217, 6.475, 8.637], [10.195, 5.252, 10.692], [2.37, 3.082, 12.234], [3.822, 9.798, 9.567], [4.278, 10.002, 12.781], [8.254, 2.506, 9.26], [2.497, 7.604, 7.726], [2.105, 1.527, 11.892], [8.548, 8.969, 5.968], [0.393, 4.509, 6.705], [0.092, 8.995, 12.512], [6.854, 7.806, 7.442], [10.115, 5.268, 9.068], [3.729, 0.926, 9.421], [4.583, 9.61, 14.277], [9.142, 8.653, 8.539], [6.147, 5.694, 6.169], [2.276, 0.732, 5.739], [8.913, 0.657, 7.506], [1.295, 4.995, 10.945], [10.33, 0.14, 5.361], [0.56, 1.036, 12.249], [8.212, 4.478, 7.412], [10.059, 10.281, 11.726], [4.796, 1.503, 5.589], [9.194, 4.014, 11.166], [2.027, 4.667, 6.659], [3.168, 7.092, 10.132], [8.485, 10.444, 12.226], [4.891, 2.017, 9.869], [0.05, 9.358, 8.959], [5.187, 3.631, 9.615], [3.252, 0.833, 12.848], [5.708, 10.439, 12.02], [3.353, 8.966, 11.901], [6.69, 4.342, 6.869], [7.545, 0.778, 5.245], [4.416, 7.71, 5.974], [2.776, 3.269, 6.249], [7.125, 0.498, 11.434], [5.593, 3.934, 8.012], [2.401, 5.958, 5.691], [9.656, 5.201, 7.52], [9.346, 6.672, 6.91], [7.366, 2.091, 11.716], [8.824, 0.057, 5.974], [2.721, 4.523, 11.534], [2.868, 8.688, 10.363], [1.298, 8.763, 9.899], [1.202, 10.078, 6.066], [2.55, 5.073, 8.147], [4.798, 6.534, 8.291], [9.631, 6.59, 11.368], [3.885, 4.355, 10.346], [6.364, 1.635, 6.002], [6.523, 4.122, 10.42], [6.475, 1.238, 7.584], [7.872, 3.235, 10.671], [3.366, 1.736, 6.356], [7.773, 1.135, 8.568], [0.888, 9.844, 7.657], [3.92, 5.436, 14.267], [8.456, 7.984, 7.234], [6.737, 3.186, 5.757], [3.298, 5.425, 12.749], [7.269, 0.198, 9.83], [1.851, 8.677, 5.473], [4.711, 3.108, 19.612], [4.707, 2.119, 23.329], [6.442, 1.954, 19.862], [8.189, 3.126, 19.614], [1.202, 8.296, 19.657], [2.956, 0.97, 23.753], [3.005, 2.005, 19.846], [9.974, 9.775, 20.048], [2.954, 10.036, 22.226], [6.459, 10.035, 22.224], [4.571, 7.056, 17.749], [4.706, 3.372, 21.747], [1.249, 6.903, 18.138], [6.459, 8.662, 23.694], [9.957, 8.661, 23.705], [8.218, 8.624, 21.742], [8.171, 9.799, 18.182], [2.954, 6.223, 23.754], [8.118, 1.766, 17.96], [4.707, 0.647, 21.938], [9.954, 4.781, 22.23], [8.206, 5.9, 21.934], [6.458, 0.97, 23.752], [4.708, 9.667, 17.949], [8.275, 8.418, 19.622], [4.706, 7.369, 23.326], [2.945, 5.751, 18.4], [1.198, 8.623, 21.742], [8.209, 3.374, 21.745], [9.949, 7.214, 19.919], [6.383, 9.774, 20.055], [2.594, 8.096, 15.776], [1.206, 0.65, 21.937], [2.953, 4.783, 22.232], [4.705, 5.897, 21.939], [1.205, 3.077, 19.611], [8.174, 4.622, 18.287], [6.458, 3.411, 23.7], [6.393, 4.497, 20.088], [8.208, 0.65, 21.934], [4.723, 1.698, 17.967], [6.465, 7.254, 19.61], [1.205, 3.372, 21.75], [2.952, 8.662, 23.694], [6.456, 6.222, 23.753], [8.208, 2.117, 23.328], [6.456, 4.784, 22.229], [6.402, 5.698, 18.308], [4.707, 8.622, 21.742], [0.931, 2.989, 14.951], [8.517, 7.22, 17.918], [6.465, 0.532, 18.422], [0.657, 5.902, 13.625], [9.892, 2.009, 19.803], [10.034, 4.489, 20.073], [8.208, 7.369, 23.325], [3.041, 7.196, 19.853], [9.952, 3.409, 23.704], [9.888, 0.572, 18.288], [2.968, 0.548, 18.319], [1.203, 7.37, 23.327], [2.964, 4.535, 20.063], [9.953, 6.218, 23.755], [9.957, 10.031, 22.228], [9.956, 0.966, 23.755], [1.204, 5.898, 21.939], [4.698, 8.377, 19.542], [4.878, 6.715, 14.562], [1.208, 1.626, 18.175], [10.023, 5.74, 18.394], [2.956, 3.412, 23.705], [1.205, 2.116, 23.332], [2.842, 5.092, 15.47], [9.865, 7.288, 13.244], [10.164, 0.296, 16.219], [8.091, 3.774, 14.239], [9.986, 8.261, 15.178], [1.296, 4.413, 18.048], [2.654, 0.335, 16.286], [1.113, 9.559, 18.082], [9.891, 5.648, 16.344], [6.565, 8.804, 16.106], [6.864, 5.982, 16.324], [2.969, 9.745, 19.996], [1.149, 9.441, 16.036], [4.604, 8.363, 15.904], [0.813, 4.884, 15.279], [4.711, 4.52, 18.114], [8.174, 7.637, 15.991], [5.037, 4.204, 14.327], [6.832, 5.15, 14.535], [7.998, 6.878, 14.049], [3.262, 2.291, 15.118], [9.391, 1.901, 14.46]]}, "structure_after_r2SCAN": {"cell_angstrom": [10.5, 10.5, 29.0], "elements": "O Si Si O O Si Si O O Si O O Si O O O O O Si O O O O O O O O O Si O O Si O O O Si Si O O O Si O O O Si O O Si O O Si Si Si O Si O O O O Si O O Si Si Si O Si Si O O O O Hf Hf O Hf Hf O O O Hf Hf O O O O O O O O O O Hf O O O Hf Hf Hf O O O O O O Hf O Hf O O O O O O O O O Hf Hf Hf O O O Hf O O O Hf O O Hf Hf Hf O O Hf O O Hf O O Hf O Hf O Sn O O O O O O O O O O Sn Sn Sn O Sn O Sn O Sr Sr", "tags": "1000101111101001001100001010101011101111000010000101110001101010001001101211121122121222121222211212211122211212112222212111111212112122221111221111111111111111111111", "positions_angstrom": [[10.048, 10.442, 10.078], [2.773, 7.508, 6.126], [5.548, 6.995, 6.93], [3.584, 1.217, 7.871], [2.347, 1.326, 10.224], [3.217, 6.475, 8.637], [10.213, 5.228, 10.67], [2.392, 3.104, 12.171], [3.81, 9.822, 9.587], [4.305, 10.045, 12.684], [8.253, 2.506, 9.249], [2.497, 7.604, 7.726], [2.108, 1.57, 11.802], [8.548, 8.969, 5.968], [0.393, 4.509, 6.705], [0.168, 8.98, 12.463], [6.854, 7.806, 7.442], [10.115, 5.268, 9.068], [3.719, 0.946, 9.416], [4.586, 9.842, 14.216], [9.142, 8.653, 8.539], [6.147, 5.694, 6.169], [2.276, 0.732, 5.739], [8.913, 0.657, 7.506], [1.307, 4.976, 10.866], [10.33, 0.14, 5.361], [0.594, 1.03, 12.199], [8.212, 4.478, 7.412], [10.106, 10.257, 11.693], [4.796, 1.503, 5.589], [9.217, 3.992, 11.154], [2.027, 4.667, 6.659], [3.171, 7.098, 10.125], [8.532, 10.404, 12.186], [4.892, 2.019, 9.874], [0.05, 9.358, 8.959], [5.2, 3.632, 9.614], [3.314, 0.884, 12.66], [5.753, 10.385, 11.934], [3.36, 8.955, 11.899], [6.69, 4.342, 6.869], [7.545, 0.778, 5.245], [4.416, 7.71, 5.974], [2.776, 3.269, 6.249], [7.174, 0.449, 11.392], [5.593, 3.934, 8.012], [2.401, 5.958, 5.691], [9.656, 5.201, 7.52], [9.346, 6.672, 6.91], [7.386, 2.039, 11.668], [8.824, 0.057, 5.974], [2.727, 4.545, 11.479], [2.867, 8.687, 10.364], [1.298, 8.758, 9.894], [1.202, 10.078, 6.066], [2.55, 5.073, 8.147], [4.798, 6.534, 8.291], [9.66, 6.596, 11.286], [3.905, 4.38, 10.307], [6.364, 1.635, 6.002], [6.538, 4.11, 10.431], [6.475, 1.238, 7.584], [7.885, 3.22, 10.67], [3.366, 1.736, 6.356], [7.773, 1.135, 8.568], [0.888, 9.844, 7.657], [3.919, 5.587, 14.148], [8.456, 7.984, 7.234], [6.737, 3.186, 5.757], [3.256, 5.487, 12.663], [7.305, 0.157, 9.792], [1.851, 8.677, 5.473], [4.616, 3.076, 19.158], [4.608, 2.077, 22.886], [6.329, 1.901, 19.392], [8.069, 3.057, 19.181], [1.112, 8.232, 19.235], [2.857, 0.929, 23.31], [2.916, 1.984, 19.418], [9.878, 9.736, 19.631], [2.855, 9.994, 21.783], [6.36, 9.993, 21.781], [4.518, 7.045, 17.374], [4.607, 3.33, 21.304], [1.128, 6.848, 17.711], [6.36, 8.62, 23.251], [9.858, 8.619, 23.262], [8.118, 8.582, 21.3], [8.105, 9.736, 17.767], [2.855, 6.181, 23.312], [8.026, 1.705, 17.526], [4.608, 0.605, 21.495], [9.855, 4.739, 21.787], [8.107, 5.858, 21.492], [6.358, 0.928, 23.309], [4.57, 9.619, 17.514], [8.16, 8.382, 19.224], [4.607, 7.328, 22.883], [2.873, 5.732, 17.891], [1.099, 8.582, 21.3], [8.11, 3.332, 21.302], [9.841, 7.189, 19.496], [6.279, 9.747, 19.596], [2.494, 8.123, 15.439], [1.106, 0.609, 21.494], [2.854, 4.741, 21.79], [4.606, 5.855, 21.496], [1.11, 3.072, 19.165], [8.061, 4.55, 17.869], [6.359, 3.37, 23.257], [6.292, 4.447, 19.659], [8.11, 0.608, 21.491], [4.617, 1.672, 17.494], [6.351, 7.212, 19.271], [1.106, 3.33, 21.307], [2.853, 8.621, 23.251], [6.357, 6.18, 23.31], [8.11, 2.075, 22.885], [6.357, 4.742, 21.786], [6.327, 5.684, 17.938], [4.608, 8.58, 21.3], [1.062, 2.962, 14.735], [8.31, 7.122, 17.572], [6.378, 0.473, 17.946], [0.69, 5.824, 13.526], [9.784, 1.984, 19.397], [9.971, 4.461, 19.618], [8.109, 7.328, 22.882], [2.942, 7.152, 19.397], [9.853, 3.368, 23.261], [9.794, 0.53, 17.922], [2.85, 0.523, 17.932], [1.104, 7.329, 22.884], [2.827, 4.506, 19.564], [9.854, 6.176, 23.312], [9.858, 9.99, 21.785], [9.857, 0.924, 23.312], [1.105, 5.856, 21.496], [4.591, 8.335, 19.154], [4.75, 6.938, 14.318], [1.097, 1.602, 17.79], [9.878, 5.721, 17.986], [2.857, 3.37, 23.262], [1.106, 2.075, 22.889], [2.891, 5.215, 15.407], [9.931, 7.233, 13.154], [10.072, 0.266, 15.858], [8.043, 3.63, 13.898], [9.877, 8.232, 14.987], [1.187, 4.372, 17.49], [2.544, 0.36, 15.914], [1.036, 9.537, 17.699], [9.719, 5.574, 15.956], [6.499, 8.879, 15.838], [6.754, 5.979, 15.946], [2.882, 9.705, 19.584], [1.077, 9.46, 15.662], [4.506, 8.437, 15.666], [0.856, 4.811, 15.212], [4.645, 4.491, 17.677], [8.02, 7.665, 15.666], [5.049, 4.366, 14.137], [6.93, 5.079, 14.229], [7.967, 6.833, 13.74], [3.426, 2.324, 14.944], [9.503, 1.908, 14.209]]}, "run_times": ["melt and quench of 2 cells with the learned potential PET-MAD, 64 runs (166 atoms): 2,169 to 5,450 s each on 4 vCPUs (AMD EPYC, Intel Xeon).", "r²SCAN relaxation, 127 runs (166 atoms): 110 to 1,096 s each on 16 vCPUs (AMD EPYC, Intel Xeon).", "HSE06 single point, 4 runs (166 atoms): 696 to 1,161 s each on 16 vCPUs (Intel Xeon)."]}